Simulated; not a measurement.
{"fragment": "CH2CCH2", "formula": "C3H4", "face": "θ-CuAl₂(001)", "about": "Part of a network of reactions for the thermal atomic layer deposition of CuAl2 on itself. The slab was cut from the crystal at rev-vdW-DF2's lattice (a = 6.044, c = 4.870 Å), and is 7.1 Å thick, with its lowest 55% of atoms held and Al outermost. In rev-vdW-DF2 it had the lowest surface energy of 29 endings of 9 low-index faces that aren't polar, each in its smallest cell, at chemical potentials midway between those of the film's equilibria with its two neighbouring solids. In rev-vdW-DF2's tests of this slab with Cl, CO and an adatom, a finer k-mesh than the energies' moved an energy of adsorption by up to 0.07 eV (5.8%), a wider cell (where the site was the same) by 0.02 eV (1.8%), and more held layers by 0.10 eV (8.0%), where the percentages are of those energies' mean size. The film is taken to be this form of the crystal, though it may grow in another, or be amorphous.", "method": "Plane-wave PAW DFT. rev-vdW-DF2 made the structures and vibrations, from starts that learned potentials proposed, and r²SCAN+rVV10, optB88-vdW and RPBE are single points on those structures. optB88-vdW is close kin to rev-vdW-DF2, so their agreement shows little, and RPBE has no dispersion, so it binds large fragments too weakly. A star marks what is adsorbed. Each fragment is alone in its cell on a clean face, where a film that grows is crowded and rough. Energies are electronic, with no zero-point energy unless they say so. The slab is Al64Cu24, with its lowest 48 atoms held, in a cell of 1.46 nm² by 22.5 Å, with a dipole correction. Its k-mesh is 3×3 for structures and 3×3 for energies, which are extrapolated from a Gaussian smearing of 0.2 eV. Each energy had a search for lower electronic states. rev-vdW-DF2's also tested for a magnet, and the other methods have spin only where it found one. Free molecules and solids were relaxed in rev-vdW-DF2 too, in cells and meshes of their own, and each method has one cutoff for them and the slab. Atoms count as bonded within 1.22 times the sum of their covalent radii plus 0.1 Å, and hollows of different stacking aren't told apart. Wavenumbers are with the slab held still, so by the reduced mass the stretch of a bond to one of its atoms is too low, by up to about half where that atom is much the lighter.", "search": "The learned potential PET-MAD relaxed 112 starts, which were made by docking it at random sites. It then tried 64 changes to the lowest. Another learned potential relaxed 144 more starts. DFT relaxed 2 of the proposed structures.", "known_errors": ["Against 9 binding energies of H, O and small molecules on Ru, Rh and Ir, derived from measurements, the mean absolute error was 0.33 eV (29% of the mean size) in rev-vdW-DF2, 0.49 (43%) in r²SCAN+rVV10, 0.33 (29%) in optB88-vdW and 0.29 (25%) in RPBE. In rev-vdW-DF2, all of them were too strong. RPBE's error is mostly that of NH₃ and two alkanes, which it binds too weakly or not at all. In rev-vdW-DF2, 7 differences between them of over 0.2 eV (0.61 on average) were 25% off, and 100% had the right sign. So rev-vdW-DF2 missed our pass mark (0.2 eV and 25%, with differences under 50% off and 85% right in sign). Trends between faces are barely tested. No measured case had a halogen, a precursor or a large ligand, or was on Mo or a compound.", "A random 75 early fragments were searched again, about three times as hard and from another seed. In rev-vdW-DF2 that found a state over 0.1 eV lower (3% of a mean formation energy) in 6 of them, by at most 0.8 eV. The larger ones among them had had about 50 to 65 starts on PET-MAD, where later ones have 112."], "first_starts_that_became_something_else_on_PET-MAD": {"cyclo[CCH2CH2]*": 2}, "adsorption_energy_eV": {"reaction": "CH2CCH2(g) → CH2CCH2*", "rev-vdW-DF2": -2.15, "r²SCAN+rVV10": -2.43, "optB88-vdW": -2.19, "RPBE": -1.44, "range": "0.99 eV, 48% of their mean size (0.28 eV without RPBE)", "signs": "agree"}, "formation_energy_eV": {"reaction": "3 CH4(g) → CH2CCH2* + 4 H2(g)", "rev-vdW-DF2": 2.56, "r²SCAN+rVV10": 2.77, "optB88-vdW": 2.45, "RPBE": 3.41, "range": "0.96 eV, 34% of their mean size (0.32 eV without RPBE)", "signs": "agree"}, "desorption": {"about": "Whole, by detailed balance with an ideal gas, assuming that every collision sticks with no barrier, on 15 sites a nm². It may react sooner. The adsorbate's atoms vibrate harmonically on a rigid slab, with imaginary modes and those under 50 cm⁻¹ raised to that, which understates the entropy of what is loosely bound.", "°C": [200, 300, 400], "rev-vdW-DF2_zero_point_change_on_adsorbing_eV": 0.07, "free_energy_of_adsorption_at_10_Pa_eV": {"rev-vdW-DF2": [-0.8, -0.53, -0.26], "r²SCAN+rVV10": [-1.09, -0.81, -0.54], "optB88-vdW": [-0.84, -0.57, -0.3], "RPBE": [-0.09, 0.19, 0.46]}, "log10_rate_constant_per_s": {"rev-vdW-DF2": [-4.4, -0.6, 2.1], "r²SCAN+rVV10": [-7.5, -3.1, 0.0], "optB88-vdW": [-4.9, -0.9, 1.8], "RPBE": [3.2, 5.7, 7.5], "range": [10.7, 8.8, 7.5], "range_without_RPBE": [3.1, 2.5, 2.1]}}, "in_rev-vdW-DF2": {"bonded": "C to 1 Al (×3)", "bonds_to_the_slab_Å": {"C1–Al(s)": [2.16], "C4–Al(s)": [2.04], "C5–Al(s)": [2.08]}, "own_bonds_Å": {"C1–H2": 1.1, "C1–H3": 1.1, "C1–C4": 1.41, "C4–C5": 1.44, "C5–H6": 1.1, "C5–H7": 1.1}, "bader_charge_e": -1.6, "bader_charges_e": {"C1": -0.47, "H2": 0.02, "H3": 0.02, "C4": -0.63, "C5": -0.55, "H6": 0.02, "H7": 0.0}, "work_function_eV": {"clean": 4.06, "with_it": 3.92}, "largest_move_of_a_slab_atom_Å": 0.53, "wavenumbers_cm-1": "141 217 218 300 343 443 521 657 735 785 902 969 997 1181 1281 1409 1426 2919 2955 2985 3035", "poses_and_their_eV_above_it_on_the_structures_mesh": [["C to 1 Al (×3)", 0.0], ["C to 1 Al (×2); C to 2 Al", 0.01]], "structure_Å": "C1 0.00 0.00 2.14; H2 0.35 -1.04 2.17; H3 -0.73 0.26 2.93; C4 0.91 0.99 1.70; C5 0.64 2.37 1.98; H6 -0.02 2.59 2.83; H7 1.53 3.03 1.97; Al(s) -0.98 -0.31 0.24; Al(s) 2.19 0.46 0.20; Al(s) -0.24 2.99 0.21"}, "run_times": ["a search for a fragment's poses with the learned potential PET-MAD (95 atoms): 371 s on 16 vCPUs (AMD EPYC).", "relaxations with a learned potential, and not DFT (95 atoms): 21 s on one shared H100.", "rev-vdW-DF2 relaxation of a slab, 3 runs (88 to 95 atoms): 45 to 169 s each on 16 vCPUs (AMD EPYC).", "rev-vdW-DF2 single point on a slab, with a search for lower electronic states, 4 runs (88 to 95 atoms): 23 to 231 s each on 16 vCPUs (AMD EPYC).", "r²SCAN+rVV10 single point on a slab, with a search for lower electronic states, 2 runs (88 to 95 atoms): 96 to 274 s each on 16 vCPUs (AMD EPYC, Intel Xeon).", "optB88-vdW single point on a slab, with a search for lower electronic states, 2 runs (88 to 95 atoms): 29 to 79 s each on 16 vCPUs (AMD EPYC).", "RPBE single point on a slab, with a search for lower electronic states, 2 runs (88 to 95 atoms): 28 to 30 s each on 16 vCPUs (AMD EPYC).", "rev-vdW-DF2 force constants of an adsorbate by finite differences in the DFT code, 2 runs (95 atoms): 481 to 656 s each on 16 vCPUs (AMD EPYC)."]}